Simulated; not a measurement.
{"series": "Zn0.67Mg0.33O with 2 X on cation sites and 2 cation vacancies, in a cell of 48 formula units, stress-free", "what_changes": "the element X", "about": "These values are gathered from the members' own records, and the series may have further members that aren't given here. A pair of members is compared in the methods that have both. The methods disagree on it if two put it in opposite orders, each by more than any stated margin, and it's otherwise too close to tell if one is within that margin. Signs are counted likewise. A percentage is null where the mean size is within the margin. Agreement between methods doesn't show that they're right.", "quantities": [{"quantity": "the rock salt phase's energy over the wurtzite phase's, in meV per formula unit", "methods_and_checks": ["DFT, from structures that the learned potential PET-MAD proposed. Each semilocal functional has its own relaxations, and any other method is a single point on those of r²SCAN+rVV10. Rock salt's cations are always quasi-random. The nearest checks against measurements follow, for r²SCAN+rVV10. The dopant's share past which rock salt is lower than wurtzite, against where it first appears in films: 33% off on 4 values (mark 25%). This missed our marks. It's 49% against 35 to 40% in AlScN, 37% against 58% in ZnMgO, and 19% against 30% in AlCrN."], "members": [{"member": "Si", "r²SCAN+rVV10": -17.5, "r²SCAN": 29.7, "PBEsol": 26.9, "LDA": -2.0, "HSE06": 74.8}, {"member": "Ge", "r²SCAN+rVV10": -43.7, "r²SCAN": 4.2, "PBEsol": 8.3, "LDA": -20.0, "HSE06": 53.2}, {"member": "Sn", "r²SCAN+rVV10": -46.2, "r²SCAN": -1.2, "PBEsol": 8.9, "LDA": -14.4, "HSE06": 43.7}, {"member": "Ti", "note": "The wurtzite phase isn't kept in r²SCAN and PBEsol.", "r²SCAN+rVV10": -37.4, "LDA": -7.8, "HSE06": 51.5}, {"member": "Zr", "r²SCAN+rVV10": -35.2, "r²SCAN": 9.8, "PBEsol": 15.3, "LDA": -9.8, "HSE06": 55.5}, {"member": "Hf", "r²SCAN+rVV10": -38.7, "r²SCAN": 6.4, "PBEsol": 12.8, "LDA": -12.3, "HSE06": 51.2}, {"member": "Ce", "r²SCAN+rVV10": -19.6, "r²SCAN": 25.3, "PBEsol": 25.7, "LDA": 2.4, "HSE06": 72.0}], "agreement": {"margin": 2.0, "all methods": {"on_each_member's_sign": {"agree": 0, "disagree": 7}, "on_each_pair's_order": {"agree": 15, "disagree": 2, "too_close_to_tell": 4}}, "LDA against r²SCAN+rVV10": {"on_each_member's_sign": {"agree": 5, "disagree": 1, "too_close_to_tell": 1}, "on_each_pair's_order": {"agree": 17, "disagree": 2, "too_close_to_tell": 2}, "mean_difference": 24.9, "mean_absolute_difference_as_percent_of_the_mean_size": 73.2, "mean_absolute_difference_in_changes_between_members_as_percent_of_their_mean_size": 48.5}, "HSE06 against r²SCAN+rVV10": {"on_each_member's_sign": {"agree": 0, "disagree": 7}, "on_each_pair's_order": {"agree": 18, "disagree": 0, "too_close_to_tell": 3}, "mean_difference": 91.5, "mean_absolute_difference_as_percent_of_the_mean_size": 268.7, "mean_absolute_difference_in_changes_between_members_as_percent_of_their_mean_size": 22.1}, "r²SCAN against r²SCAN+rVV10": {"on_each_member's_sign": {"agree": 0, "disagree": 5, "too_close_to_tell": 1}, "on_each_pair's_order": {"agree": 15, "disagree": 0}, "mean_difference": 45.9, "mean_absolute_difference_as_percent_of_the_mean_size": 136.9, "mean_absolute_difference_in_changes_between_members_as_percent_of_their_mean_size": 9.9}, "PBEsol against r²SCAN+rVV10": {"on_each_member's_sign": {"agree": 0, "disagree": 6}, "on_each_pair's_order": {"agree": 13, "disagree": 0, "too_close_to_tell": 2}, "mean_difference": 49.8, "mean_absolute_difference_as_percent_of_the_mean_size": 148.7, "mean_absolute_difference_in_changes_between_members_as_percent_of_their_mean_size": 34.0}}}, {"quantity": "the wurtzite phase's gap, in eV", "methods_and_checks": ["DFT, from structures that the learned potential PET-MAD proposed. Each semilocal functional has its own relaxations, and any other method is a single point on those of r²SCAN+rVV10. The gap counts a defect's level. The nearest checks against measurements follow. The HSE06 gap, against AlScN, AlBN, AlYN and ZnMgO films: 12% off on 13 values (mark 10%); the changes are 39% off; 7 of 8 go the right way. This missed our marks."], "members": [{"member": "Si", "r²SCAN+rVV10": 1.75, "r²SCAN": 1.76, "PBEsol": 1.18, "LDA": 1.3, "HSE06": 2.97}, {"member": "Ge", "r²SCAN+rVV10": 1.64, "r²SCAN": 1.65, "PBEsol": 1.07, "LDA": 1.18, "HSE06": 2.86}, {"member": "Sn", "r²SCAN+rVV10": 1.81, "r²SCAN": 1.75, "PBEsol": 1.19, "LDA": 1.35, "HSE06": 3.0}, {"member": "Ti", "note": "The wurtzite phase isn't kept in r²SCAN and PBEsol.", "r²SCAN+rVV10": 2.12, "LDA": 1.7, "HSE06": 3.36}, {"member": "Zr", "r²SCAN+rVV10": 2.11, "r²SCAN": 2.12, "PBEsol": 1.54, "LDA": 1.68, "HSE06": 3.31}, {"member": "Hf", "r²SCAN+rVV10": 2.08, "r²SCAN": 2.09, "PBEsol": 1.51, "LDA": 1.65, "HSE06": 3.28}, {"member": "Ce", "r²SCAN+rVV10": 1.64, "r²SCAN": 1.6, "PBEsol": 1.43, "LDA": 1.43, "HSE06": 3.26}], "agreement": {"margin": 0.03, "all methods": {"on_each_member's_sign": {"agree": 7, "disagree": 0}, "on_each_pair's_order": {"agree": 14, "disagree": 3, "too_close_to_tell": 4}}, "LDA against r²SCAN+rVV10": {"on_each_member's_sign": {"agree": 7, "disagree": 0}, "on_each_pair's_order": {"agree": 16, "disagree": 2, "too_close_to_tell": 3}, "mean_difference": -0.409, "mean_absolute_difference_as_percent_of_the_mean_size": 21.7, "mean_absolute_difference_in_changes_between_members_as_percent_of_their_mean_size": 31.4}, "HSE06 against r²SCAN+rVV10": {"on_each_member's_sign": {"agree": 7, "disagree": 0}, "on_each_pair's_order": {"agree": 14, "disagree": 2, "too_close_to_tell": 5}, "mean_difference": 1.27, "mean_absolute_difference_as_percent_of_the_mean_size": 67.6, "mean_absolute_difference_in_changes_between_members_as_percent_of_their_mean_size": 51.3}, "r²SCAN against r²SCAN+rVV10": {"on_each_member's_sign": {"agree": 6, "disagree": 0}, "on_each_pair's_order": {"agree": 12, "disagree": 0, "too_close_to_tell": 3}, "mean_difference": -0.01, "mean_absolute_difference_as_percent_of_the_mean_size": 1.3, "mean_absolute_difference_in_changes_between_members_as_percent_of_their_mean_size": 13.4}, "PBEsol against r²SCAN+rVV10": {"on_each_member's_sign": {"agree": 6, "disagree": 0}, "on_each_pair's_order": {"agree": 10, "disagree": 2, "too_close_to_tell": 3}, "mean_difference": -0.518, "mean_absolute_difference_as_percent_of_the_mean_size": 28.2, "mean_absolute_difference_in_changes_between_members_as_percent_of_their_mean_size": 55.0}}}, {"quantity": "the barrier to uniform reversal by the layered hexagonal structure, in meV per formula unit", "methods_and_checks": ["DFT, from structures that the learned potential PET-MAD proposed. Each semilocal functional has its own relaxations, and any other method is a single point on those of r²SCAN+rVV10. A barrier is its top over the starting state, so it leaves out the larger climb from any lower structure on the way. Barriers have no measured values. The nearest checks against measurements follow, for r²SCAN+rVV10. The steepest slope of a uniform reversal's energy against its polarisation, in stress-free cells, against alloy films' coercive fields: 4.0 times as large on 9 values (mark 50%). This missed our marks. In clamped AlScN it's 6 times. Films switch by nuclei and moving walls. That slope's relative changes, against those of coercive fields: the changes are 39% off; 12 of 14 go the right way. This met our marks."], "members": [{"member": "Si", "r²SCAN+rVV10": 37.1, "r²SCAN": 46.3, "PBEsol": 43.2, "LDA": 36.4, "HSE06": 55.1}, {"member": "Ge", "r²SCAN+rVV10": 23.5, "r²SCAN": 32.1, "PBEsol": 30.6, "LDA": 24.4, "HSE06": 40.8}, {"member": "Sn", "r²SCAN+rVV10": 16.3, "r²SCAN": 21.8, "PBEsol": 22.9, "LDA": 20.7, "HSE06": 26.3}, {"member": "Ti", "note": "The wurtzite phase isn't kept in r²SCAN and PBEsol.", "r²SCAN+rVV10": 8.3, "LDA": 12.7, "HSE06": 18.9}, {"member": "Zr", "r²SCAN+rVV10": 17.8, "r²SCAN": 23.6, "PBEsol": 24.1, "LDA": 22.0, "HSE06": 29.0}, {"member": "Hf", "r²SCAN+rVV10": 16.7, "r²SCAN": 22.4, "PBEsol": 23.2, "LDA": 21.0, "HSE06": 27.9}, {"member": "Ce", "r²SCAN+rVV10": 32.2, "r²SCAN": 41.0, "PBEsol": 41.1, "LDA": 37.2, "HSE06": 50.6}], "agreement": {"margin": 2.0, "all methods": {"on_each_member's_sign": {"agree": 7, "disagree": 0}, "on_each_pair's_order": {"agree": 17, "disagree": 0, "too_close_to_tell": 4}}, "LDA against r²SCAN+rVV10": {"on_each_member's_sign": {"agree": 7, "disagree": 0}, "on_each_pair's_order": {"agree": 17, "disagree": 0, "too_close_to_tell": 4}, "mean_difference": 3.21, "mean_absolute_difference_as_percent_of_the_mean_size": 15.7, "mean_absolute_difference_in_changes_between_members_as_percent_of_their_mean_size": 19.4}, "HSE06 against r²SCAN+rVV10": {"on_each_member's_sign": {"agree": 7, "disagree": 0}, "on_each_pair's_order": {"agree": 18, "disagree": 0, "too_close_to_tell": 3}, "mean_difference": 13.8, "mean_absolute_difference_as_percent_of_the_mean_size": 63.7, "mean_absolute_difference_in_changes_between_members_as_percent_of_their_mean_size": 36.9}, "r²SCAN against r²SCAN+rVV10": {"on_each_member's_sign": {"agree": 6, "disagree": 0}, "on_each_pair's_order": {"agree": 12, "disagree": 0, "too_close_to_tell": 3}, "mean_difference": 7.27, "mean_absolute_difference_as_percent_of_the_mean_size": 30.4, "mean_absolute_difference_in_changes_between_members_as_percent_of_their_mean_size": 19.6}, "PBEsol against r²SCAN+rVV10": {"on_each_member's_sign": {"agree": 6, "disagree": 0}, "on_each_pair's_order": {"agree": 12, "disagree": 0, "too_close_to_tell": 3}, "mean_difference": 6.92, "mean_absolute_difference_as_percent_of_the_mean_size": 28.9, "mean_absolute_difference_in_changes_between_members_as_percent_of_their_mean_size": 10.6}}}, {"quantity": "the barrier on the lowest free path found, in meV per formula unit", "methods_and_checks": ["DFT, from structures that the learned potential PET-MAD proposed. Each semilocal functional has its own relaxations, and any other method is a single point on those of r²SCAN+rVV10. A barrier is its top over the starting state, so it leaves out the larger climb from any lower structure on the way. On a free path the rows of atoms needn't reverse in step, so its barrier depends on the cell's size. The main method is r²SCAN+rVV10. The other methods have only the saddle that is highest in the main one. Barriers have no measured values. The nearest checks against measurements follow, for r²SCAN+rVV10. The steepest slope of a uniform reversal's energy against its polarisation, in stress-free cells, against alloy films' coercive fields: 4.0 times as large on 9 values (mark 50%). This missed our marks. In clamped AlScN it's 6 times. Films switch by nuclei and moving walls. That slope's relative changes, against those of coercive fields: the changes are 39% off; 12 of 14 go the right way. This met our marks."], "members": [{"member": "Si", "r²SCAN+rVV10": 22.2, "r²SCAN": 19.4, "PBEsol": 19.0, "LDA": 22.7, "HSE06": 15.8}, {"member": "Ge", "r²SCAN+rVV10": 17.2, "r²SCAN": 25.5, "PBEsol": 24.8, "LDA": 18.6, "HSE06": 34.1}, {"member": "Sn", "r²SCAN+rVV10": 13.2, "r²SCAN": 16.4, "PBEsol": 17.6, "LDA": 15.6, "HSE06": 22.5}, {"member": "Ti", "note": "The wurtzite phase isn't kept in r²SCAN and PBEsol.", "r²SCAN+rVV10": 4.7, "LDA": 8.7, "HSE06": 14.8}, {"member": "Zr", "r²SCAN+rVV10": 14.9, "r²SCAN": 19.6, "PBEsol": 20.0, "LDA": 18.0, "HSE06": 25.4}, {"member": "Hf", "r²SCAN+rVV10": 13.1, "r²SCAN": 18.0, "PBEsol": 18.7, "LDA": 16.7, "HSE06": 22.7}, {"member": "Ce", "r²SCAN+rVV10": 24.9, "r²SCAN": 31.3, "PBEsol": 30.7, "LDA": 28.4, "HSE06": 36.7}], "agreement": {"margin": 2.0, "all methods": {"on_each_member's_sign": {"agree": 7, "disagree": 0}, "on_each_pair's_order": {"agree": 11, "disagree": 4, "too_close_to_tell": 6}}, "LDA against r²SCAN+rVV10": {"on_each_member's_sign": {"agree": 7, "disagree": 0}, "on_each_pair's_order": {"agree": 16, "disagree": 0, "too_close_to_tell": 5}, "mean_difference": 2.64, "mean_absolute_difference_as_percent_of_the_mean_size": 16.8, "mean_absolute_difference_in_changes_between_members_as_percent_of_their_mean_size": 19.3}, "HSE06 against r²SCAN+rVV10": {"on_each_member's_sign": {"agree": 7, "disagree": 0}, "on_each_pair's_order": {"agree": 13, "disagree": 4, "too_close_to_tell": 4}, "mean_difference": 8.83, "mean_absolute_difference_as_percent_of_the_mean_size": 67.7, "mean_absolute_difference_in_changes_between_members_as_percent_of_their_mean_size": 91.5}, "r²SCAN against r²SCAN+rVV10": {"on_each_member's_sign": {"agree": 6, "disagree": 0}, "on_each_pair's_order": {"agree": 9, "disagree": 1, "too_close_to_tell": 5}, "mean_difference": 4.12, "mean_absolute_difference_as_percent_of_the_mean_size": 28.7, "mean_absolute_difference_in_changes_between_members_as_percent_of_their_mean_size": 74.0}, "PBEsol against r²SCAN+rVV10": {"on_each_member's_sign": {"agree": 6, "disagree": 0}, "on_each_pair's_order": {"agree": 8, "disagree": 1, "too_close_to_tell": 6}, "mean_difference": 4.22, "mean_absolute_difference_as_percent_of_the_mean_size": 30.0, "mean_absolute_difference_in_changes_between_members_as_percent_of_their_mean_size": 66.5}}}, {"quantity": "the polarisation that reverses by the layered hexagonal structure, in μC/cm²", "methods_and_checks": ["DFT, from structures that the learned potential PET-MAD proposed. Each semilocal functional has its own relaxations, and any other method is a single point on those of r²SCAN+rVV10. The nearest checks against measurements follow, for r²SCAN+rVV10. The polarisation, against the remanent one of AlScN, AlBN, AlYN, AlGdN, GaScN and ZnMgO films: 7% off on 15 values (mark 10%); the changes are 37% off; 6 of 6 go the right way. This met our marks."], "members": [{"member": "Si", "r²SCAN+rVV10": 80.3, "r²SCAN": 80.2, "PBEsol": 80.5, "LDA": 82.5}, {"member": "Ge", "r²SCAN+rVV10": 79.1, "r²SCAN": 79.1, "PBEsol": 79.3, "LDA": 81.2}, {"member": "Sn", "r²SCAN+rVV10": 67.4, "r²SCAN": 69.6, "PBEsol": 69.7, "LDA": 70.2}, {"member": "Ti", "note": "The wurtzite phase isn't kept in r²SCAN and PBEsol.", "r²SCAN+rVV10": 68.7, "LDA": 70.9}, {"member": "Zr", "r²SCAN+rVV10": 65.5, "r²SCAN": 66.1, "PBEsol": 66.5, "LDA": 67.8}, {"member": "Hf", "r²SCAN+rVV10": 65.1, "r²SCAN": 65.9, "PBEsol": 66.2, "LDA": 67.6}, {"member": "Ce", "r²SCAN+rVV10": 70.1, "r²SCAN": 70.5, "PBEsol": 70.7, "LDA": 72.3}], "agreement": {"margin": 0.3, "all methods": {"on_each_member's_sign": {"agree": 7, "disagree": 0}, "on_each_pair's_order": {"agree": 20, "disagree": 0, "too_close_to_tell": 1}}, "LDA against r²SCAN+rVV10": {"on_each_member's_sign": {"agree": 7, "disagree": 0}, "on_each_pair's_order": {"agree": 20, "disagree": 0, "too_close_to_tell": 1}, "mean_difference": 2.33, "mean_absolute_difference_as_percent_of_the_mean_size": 3.3, "mean_absolute_difference_in_changes_between_members_as_percent_of_their_mean_size": 3.7}, "r²SCAN against r²SCAN+rVV10": {"on_each_member's_sign": {"agree": 6, "disagree": 0}, "on_each_pair's_order": {"agree": 14, "disagree": 0, "too_close_to_tell": 1}, "mean_difference": 0.65, "mean_absolute_difference_as_percent_of_the_mean_size": 1.0, "mean_absolute_difference_in_changes_between_members_as_percent_of_their_mean_size": 11.8}, "PBEsol against r²SCAN+rVV10": {"on_each_member's_sign": {"agree": 6, "disagree": 0}, "on_each_pair's_order": {"agree": 14, "disagree": 0, "too_close_to_tell": 1}, "mean_difference": 0.9, "mean_absolute_difference_as_percent_of_the_mean_size": 1.3, "mean_absolute_difference_in_changes_between_members_as_percent_of_their_mean_size": 11.4}}}]}